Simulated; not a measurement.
{"formula": "Ag4Au4Ge", "space_group": "I4/mmm", "property": "plasma frequency and Fermi velocity", "method": {"name": "r²SCAN", "program": "The DFT code and BoltzTraP2 26.3.1", "known_error": "In our tests on 28 metals, its plasma frequencies missed the measured ones by 13% in the median and were mostly too high, most of all in the magnets Fe and FeSn, at 1.7 and 2.6 times the measured."}, "notes": ["BoltzTraP2 interpolated the bands from 2112 irreducible k-points. The sums over the Fermi surface are at 300 K, without spin–orbit coupling. The plasma frequency is Drude's, unscreened. All electrons are taken to have one mean free path λ, which isn't calculated. Correlations that make electrons heavier are left out."], "structure": {"cell": {"a": 8.637, "c": 4.206}, "sites": [["Ag", "8h", 0.3337, 0.3337, 0], ["Au", "8i", 0.3302, 0, 0], ["Ge", "2a", 0, 0, 0]], "relaxed_in": "r²SCAN", "starting_structure": "a calculated one from the Alexandria database"}, "values": {"plasma_frequency_eV": 5.86, "rms_fermi_velocity_1e5_m_per_s": 9.09, "resistivity_times_mean_free_path_1e-16_ohm_m2": 13.6, "lowest_plasma_frequency_eV": 5.8, "highest_plasma_frequency_eV": 5.99, "resistivity_times_mean_free_path_along_best_axis_1e-16_ohm_m2": 11.8, "resistivity_times_mean_free_path_along_worst_axis_1e-16_ohm_m2": 14.7}, "ground_state": {"method": "r²SCAN", "program": "dft", "energy_above_hull_meV_per_atom": 87, "magnetic_order": "none"}, "notes_on_the_results": {"notes": ["The plasma frequency is 5.80 eV in the ab plane and 5.99 along c, with a root mean square of 5.86. On their own k-mesh, these sums have 0.28 states per eV and atom at the Fermi level.", "The resistivity times λ is 14.7 × 10⁻¹⁶ Ω m² in the ab plane and 11.8 along c, with a harmonic mean of 13.6."]}, "run_times": {"this_property": ["r²SCAN single point with band energies (9 atoms, 320 k-points, bands at 78 k-points): 28 s on 4 vCPUs (Intel Xeon).", "r²SCAN single point with band energies, 10 runs (9 atoms, 320 k-points): from 9 s (bands at 134 k-points) to 20 s (bands at 704 k-points) on 16 vCPUs, summing to 2.4 min.", "BoltzTraP2, band interpolation and Boltzmann transport, 5 runs (9 atoms, 5 bands): from 12 s (78 irreducible k-points) to 33 s (2,112 irreducible k-points) on 4 vCPUs, summing to 95 s.", "Together these used 46 vCPU-minutes."]}}